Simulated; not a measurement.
{"formula": "NiPd3Au4", "space_group": "I4/mmm", "property": "electric field gradients and quadrupole couplings", "method": {"name": "r²SCAN", "program": "our DFT code", "known_error": "These runs use our DFT code's usual PAW data, as the ground state did."}, "notes": ["The gradients are for atoms at rest. Vzz is the tensor's principal value of largest size. A coupling is the size of eQVzz/h, for the isotope's tabulated quadrupole moment Q (Stone, IAEA, INDC(NDS)-0833, 2021). A site's number counts its element's sites in the structure's order.", "Spin–orbit coupling is left out, which can move the gradients at and beside Au. In our tests it moved some heavy elements' by next to nothing, and Bi's in Bi₂Se₃ by over half.", "The remaining notes are on the crystal's structure and ground state.", "r²SCAN can give a metal moments that are too large, or that the real one lacks, and can choose the wrong order."], "caution": "Some of these results are doubtful; see the notes after them.", "structure": {"cell": {"a": 4.013, "c": 15.659}, "sites": [["Ni", "2a", 0, 0, 0], ["Pd", "2b", 0, 0, 0.5], ["Pd", "4e", 0, 0, 0.2505], ["Au", "8g", 0, 0.5, 0.122]], "relaxed_in": "r²SCAN", "starting_structure": "a calculated one from the Alexandria database"}, "values": {"sites": {"Ni": {"Vzz_1e21_V_per_m2": -15.9, "asymmetry": 0.04, "isotope": "61Ni", "quadrupole_coupling_size_MHz": 62.4, "highest_NQR_line_MHz": 31.2}, "Pd1": {"Vzz_1e21_V_per_m2": -3.39, "asymmetry": 0.2, "isotope": "105Pd", "quadrupole_coupling_size_MHz": 54.1, "highest_NQR_line_MHz": 16.1}, "Pd2": {"Vzz_1e21_V_per_m2": -0.94, "asymmetry": 0.09, "isotope": "105Pd", "quadrupole_coupling_size_MHz": 15.0, "highest_NQR_line_MHz": 4.49}, "Au": {"Vzz_1e21_V_per_m2": -4.34, "asymmetry": 0.66, "isotope": "197Au", "quadrupole_coupling_size_MHz": 57.4, "highest_NQR_line_MHz": 30.7}}}, "ground_state": {"method": "r²SCAN", "program": "our DFT code", "energy_above_hull_meV_per_atom": 56, "magnetic_order": "antiferromagnetic", "kind_of_order_is_decided_in_this_method": false}, "notes_on_the_results": {"notes": ["The gradient at Pd1 and Pd2 is what is left of large parts that cancel. In our repeats of gradients over 0.3 × 10²¹ V/m² that passed our other checks, our DFT code's and VASP's sizes differed by over a quarter at 3 of 36 sites of Pd.", "The gradient at Au is less sure than the known error says. Those of linear gold(I) were 11 to 38% too small, and those of square-planar gold(III) up to 1.9 mm/s off, most of all where the measured one is near zero.", "The gradient at Ni is less sure than the known error says. In our repeats of gradients over 0.3 × 10²¹ V/m² that passed our other checks, our DFT code's and VASP's sizes differed by over a quarter at 17 of 48 sites of Ni, against 4% of the sites of most other elements.", "At Ni, Pd1 and Pd2, a coarser mesh of k-points may change the gradient by up to a quarter, or by 0.04 × 10²¹ V/m² where it is small.", "The gradients are those of the magnetic state, whose order, uneven filling of the orbitals or slight distortion can give a site a gradient or an asymmetry that the structure's symmetry forbids. Where it makes a site's atoms differ, the largest is given. Vzz runs from ±3.26 to 4.34 at Au. An NQR line leaves out the hyperfine field of that order, which would split it.", "The remaining notes are on the crystal's structure and ground state.", "The magnetic order is undecided, since the lowest states are too close to rank with confidence."]}, "run_times": {"this_property": ["Our DFT code, r²SCAN single point with electric field gradients (16 atoms, 768 k-points, spin-polarised): 9.2 min on 16 vCPUs (Intel Xeon).", "Our DFT code, r²SCAN single point with electric field gradients on a coarser k-mesh as a check (16 atoms, 405 k-points, spin-polarised): 3.9 min on 16 vCPUs (Intel Xeon).", "Together these used 3.5 vCPU-hours."]}}